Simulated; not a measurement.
{"formula": "AgHg2BSe4", "space_group": "I-4", "property": "surface energy and band edges", "of": {"face": "(1 0 3)", "terminations": ["half a plane of Ag, with Se at 0.42 Å beneath it as cut", "half a plane of Ag, with HgSe at 0.75 Å beneath it as cut"]}, "method": {"name": "r²SCAN+rVV10 on a slab", "program": "dft"}, "notes": ["The cut leaves half of one plane on each side, and a face that ends in a whole plane can have very different values.", "The cut breaks 5.0 Hg–Se (2.66 to 2.71 Å), 3.3 Ag–Se (2.60 Å) and 1.7 B–Se (2.07 Å) bonds per nm², for the two new faces together.", "The slab's two sides differ, so its energy and stress are their means, and any pair of numbers is in the order of the terminations.", "The slab is bare and stoichiometric. A learned potential (PET-OMat) chose its cut.", "The values leave out spin–orbit coupling.", "The remaining notes are on the crystal's structure and ground state.", "r²SCAN+rVV10 puts Cu's and Ag's filled d levels too high, so such a compound's gap is typically 0.6 to 1.1 eV too narrow, and can close.", "With spin–orbit coupling a gap in r²SCAN+rVV10 is usually too narrow, so it needn't be nearer the real one than the gap without."], "caution": "Some of these results are doubtful; see the notes after them.", "structure": {"cell": {"a": 5.777, "c": 11.376}, "sites": [["Ag", "2a", 0, 0, 0], ["Hg", "2b", 0, 0, 0.5], ["Hg", "2c", 0, 0.5, 0.25], ["B", "2d", 0, 0.5, 0.75], ["Se", "8g", 0.1994, 0.2916, 0.8583]], "relaxed_in": "r²SCAN+rVV10", "starting_structure": "a calculated one from the Alexandria database", "slab": {"atoms": 96, "thickness_A": 19.0, "surface_cell": {"a": 10.76, "b": 11.55, "gamma": 74.4}}}, "values": {"mean_surface_energy_J_per_m2": null, "ionisation_energy_eV": null, "electron_affinity_eV": null}, "ground_state": {"method": "r²SCAN+rVV10", "program": "dft", "energy_above_hull_meV_per_atom": 49, "magnetic_order": "none"}, "notes_on_the_results": {"notes": ["As cut, the slab seems to have an electric field inside, from a polar cut or from charge that passes between its sides, and it wasn't relaxed. Another termination of this face needn't have one. Such a field tilts a slab's levels, and makes its energy depend on its thickness. So its figures are unreliable, and none is given as a value."], "on_the_method": {"known_error": "None applies, since it gives no value."}}, "run_times": {"this_property": ["The learned potential PET-OMat, first guess at the structure, which DFT may not use (8 atoms): 9 s on 4 vCPUs (AMD EPYC).", "The learned potential PET-OMat, screening and relaxations of candidate slabs, 4 runs (at most 128 atoms): from 1.7 min (1 face) to 8.9 min (13 faces) on 16 vCPUs (AMD EPYC), summing to 14 min.", "r²SCAN+rVV10 single point, 19 runs: from 20 s (48 atoms, 3 k-points, cell with vacuum) to 13 min (144 atoms, 20 k-points, cell with vacuum) on 16 vCPUs (AMD EPYC), summing to 45 min.", "r²SCAN+rVV10 single point, 9 runs: from 19 s (8 atoms, 144 k-points) to 2.8 min (48 atoms, 10 k-points, cell with vacuum) on 4 vCPUs, summing to 9.7 min.", "r²SCAN+rVV10 relaxation in a fixed cell, 2 runs (48 atoms, cell with vacuum): 7 s (8 k-points, 7 steps) and 7 s (6 k-points, 10 steps) on one H100 GPU.", "r²SCAN+rVV10 relaxation in a fixed cell, 2 runs (cell with vacuum): 3.2 min (80 atoms, 6 k-points, 10 steps) and 3.4 min (72 atoms, 8 k-points, 9 steps) on 16 vCPUs (AMD EPYC).", "r²SCAN+rVV10 single point with band energies, 2 runs (cell with vacuum): 3.8 min (80 atoms, 12 k-points, bands at 14 k-points) and 4.0 min (72 atoms, 10 k-points, bands at 22 k-points) on 16 vCPUs (AMD EPYC).", "r²SCAN+rVV10 single point with band energies, 2 runs (8 atoms, bands at 1 k-point): 10 s (75 k-points) and 10 s (5×5×5 k-mesh) on 4 vCPUs (AMD EPYC).", "HSE06 single point with band energies, 2 runs (8 atoms, 75 k-points): 31 s (bands at 2 k-points) and 33 s (bands at 3 k-points) on 16 vCPUs (AMD EPYC).", "HSE06 single point (8 atoms, 75 k-points): 37 s on 16 vCPUs (AMD EPYC).", "HSE06 single point (48 atoms, 3 k-points, cell with vacuum): 2.6 min on 16 vCPUs (AMD EPYC).", "Together these used 21 vCPU-hours and 14 s of an H100.", "These runs were for 7 cuts of its faces together."]}}